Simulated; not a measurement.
{"step": "MoO2Cl2* → MoO2Cl* + Cl*", "covered_by": "N(CH3)2*, 5 in the cell, or 3.7 a nm²", "face": "Mo₃Si(110)", "about": "Part of a network of reactions for the thermal atomic layer deposition of Mo3Si on itself. The slab was cut from the crystal at rev-vdW-DF2's lattice (a = 4.891 Å), and is 6.7 Å thick, with its lowest 44% of atoms held and Si outermost. In rev-vdW-DF2 it had the lowest surface energy of 15 endings of 5 low-index faces that aren't polar, each in its smallest cell, at chemical potentials midway between those of the film's equilibria with its two neighbouring solids. In rev-vdW-DF2's tests of this slab with Cl, CO and an adatom, a finer k-mesh than the energies' moved an energy of adsorption by up to 0.008 eV (0.5%), a wider cell (where the site was the same) by 0.005 eV (0.3%), and more held layers by 0.05 eV (3.1%), where the percentages are of those energies' mean size.", "method": "Plane-wave PAW DFT in our DFT code. rev-vdW-DF2 made the structures and vibrations, from starts that learned potentials proposed, and r²SCAN+rVV10, optB88-vdW and RPBE are single points on those structures. optB88-vdW is close kin to rev-vdW-DF2, so their agreement shows little. RPBE has no dispersion, so it binds large fragments too weakly, to the slab and to each other. A star marks what is adsorbed. Energies are electronic, with no zero-point energy unless they say so. PET-MAD ran with D3 dispersion. The slab is Mo48Si24, with its lowest 32 atoms held, in a cell of 1.35 nm² by 25 Å, with a dipole correction. Its k-mesh is 2×2 shifted for structures and 3×3 shifted for energies, which are extrapolated from a Gaussian smearing of 0.2 eV. Each energy had a search for lower electronic states. rev-vdW-DF2's also tested for a magnet, and the other methods have spin only where it found one. In a bond or a structure the slab's atoms are marked (s) and the layer's (l), and z is from the slab's highest atom under the layer alone. Atoms count as bonded within 1.22 times the sum of their covalent radii plus 0.1 Å, and hollows of different stacking aren't told apart. Wavenumbers are with the slab held still, so by the reduced mass the stretch of a bond to one of its atoms is too low, by up to about half where that atom is much the lighter. The layer is held still too, so the stretch of a heavy atom's bond to one of its light atoms can be several times too low. The layer's copies are spectators, and whatever the equation names is added to them. Every structure has that same count, which stay whole on the slab but are arranged anew, and its energy is taken against the layer alone, as its own search arranged it, which needn't be the lowest way. What is added can squeeze the spectators into the rest of a small cell, which can cost more than on a wide face at this coverage. Only a metal atom that is added, bare or in a complex, may bond to spectators, and not if one of its ligands is their like. Any other bond to one counts as another species, and so as another step. Whether such a layer would form, or last at a process's temperature, isn't tested here. Each reactant and product is at its lowest found, in a cell of its own with the whole layer. But MoO2Cl2* was sought by landing the free molecule, so a lower form may lie behind a barrier. A path may pass through such a form, and the values still count from the given one.", "the_layer_alone_in_rev-vdW-DF2": {"copies_by_their_bonds": {"N to 1 Mo and 1 Si": 3, "N to 1 Si": 2}}, "search": "The learned potential PET-MAD began 18 scans and 40 guesses with the bonds half made, tried tops in 64 further arrangements of the spectators, and refined the lowest. DFT tried 1 of its lowest paths, and a lower one may exist. Moves between sites, of the spectators too, are taken to be faster than the step.", "known_errors": ["Against 15 barriers of small molecules on Ru, Rh, Ir and NiAl, derived from measurements (three are those of functionals that match molecular beams, one of them RPBE), the mean absolute error was 0.41 eV (46% of the mean size) in rev-vdW-DF2, 0.50 (55%) in r²SCAN+rVV10, 0.35 (39%) in optB88-vdW and 0.16 (18%) in RPBE. On average rev-vdW-DF2 put the 7 from the gas 0.56 eV (77%) too low, the 5 splittings on the surface 0.29 eV (31%) too low and the 3 recombinations 0.28 eV (22%) too high. In rev-vdW-DF2, 29 differences between them of over 0.2 eV (0.87 on average) were 58% off, and 86% had the right sign. So rev-vdW-DF2 missed our pass mark (0.2 eV and 25%, with differences under 50% off and 85% right in sign). RPBE met it. Trends between faces are barely tested. No measured case had a halogen, a precursor or a large ligand, or was on Mo or a silicide.", "In all 26 whole reactions that were checked against tabulated enthalpies (of metal halides, carbonyls and RuO₄), all four methods put the way from the gaseous precursor to the film too far uphill, by a mean 1.6 to 1.9 eV a molecule (47% to 57% of the mean size). Their spread doesn't show this error, and how it's shared among the steps is unknown.", "That check is of clean faces. Among spectators only two values were checked, water's binding among O on Ru and CO's barrier to burning among O on Rh (with 0.44 of a layer, against the measured 0.5), and the mean absolute error was 0.18 eV (20% of the mean size) in rev-vdW-DF2, 0.33 (37%) in r²SCAN+rVV10, 0.18 (21%) in optB88-vdW and 0.27 (30%) in RPBE. These are too few for a pass.", "A lower arrangement may exist. A fragment that is no step's reactant has seldom had such a start.", "Of 161 random states and tops on covered faces, a search twice as long from another seed found one lower by over 0.1 eV for 29 (18%), by 1.12 eV at most, and only a higher one for 25. It found one for 1 of the 2 that had none.", "In 14 random cases with no spin in the narrower cells, VASP's r²SCAN+rVV10 gave the saddles' heights over their two ends within 0.008 eV of this program's on average (1.0% of their mean size), and 0.04 eV at worst."], "outcome": "The top is a saddle that was converged on DFT's forces, with a negative curvature along its mode. DFT relaxations from its two sides gave the structures before and after it. Those could stop at 0.05 eV/Å, so either may be a shelf and no true minimum.", "top_above_the_reactants_eV": {"covered": {"rev-vdW-DF2": 0.62, "r²SCAN+rVV10": 0.66, "optB88-vdW": 0.63, "RPBE": 0.6, "range": "0.06 eV, 10% of their mean size (0.04 eV without RPBE)"}, "clean": {"rev-vdW-DF2": 0.3, "r²SCAN+rVV10": 0.3, "optB88-vdW": 0.32, "RPBE": -0.01}}, "top_above_the_free_molecule_eV": {"covered": {"rev-vdW-DF2": -1.91, "r²SCAN+rVV10": -2.4, "optB88-vdW": -1.9, "RPBE": 1.13, "range": "3.53 eV, 192% of their mean size (0.50 eV without RPBE)", "signs": "differ, but only by RPBE's"}, "clean": {"rev-vdW-DF2": -2.67, "r²SCAN+rVV10": -2.89, "optB88-vdW": -2.64, "RPBE": -0.98}}, "rise_of_the_top_from_the_clean_face_eV": {"rev-vdW-DF2": 0.76, "r²SCAN+rVV10": 0.49, "optB88-vdW": 0.73, "RPBE": 2.11, "range": "1.62 eV, 158% of their mean size (0.27 eV without RPBE)", "signs": "agree"}, "entrance": "PET-MAD pressed the molecule through the layer onto the slab and lifted it off in several ways, and DFT relaxed only the highest point of the lowest one or two, with the height of its centre held and springs that keep its bonds from stretching far, which can raise it. A point whose layer then moved by over 0.8 Å is passed over, so the easiest way in may be lower. It lay 5.6 Å from the slab, and at -0.31 eV against the free molecule in rev-vdW-DF2. So no clear barrier over the gas was seen, but the potential may hide one further in. The layer moved by up to 0.4 Å in that relaxation, so a point further in may lie higher.", "rates": {"about": "By transition-state theory, at kT/h over the highest in free energy of the top and the two sides, with no tunnelling, diffusion or count of equivalent paths. Where two fragments meet, a constant is per site, and is to be multiplied by both coverages. The adsorbate's atoms vibrate harmonically on a rigid slab, with imaginary modes and those under 50 cm⁻¹ raised to that, which understates the entropy of what is loosely bound. They leave out the layer's own vibrations and the entropy of its arrangements. The products apart have no energy here, so no rise to them is counted.", "°C": [200, 300, 400], "forward": {"rev-vdW-DF2_zero_point_change_to_the_top_eV": -0.02, "rev-vdW-DF2_prefactor_over_the_top_at_300_°C_per_s": "5.5e+12", "log10_rate_constant_per_s": {"rev-vdW-DF2": [6.3, 7.5, 8.3], "r²SCAN+rVV10": [5.9, 7.1, 8.0], "optB88-vdW": [6.3, 7.4, 8.2], "RPBE": [6.6, 7.7, 8.5], "range": [0.7, 0.6, 0.5], "range_without_RPBE": [0.4, 0.4, 0.3]}}, "from_the_gas": {"about": "Of an ideal gas that is trapped at every collision, and then either leaves or takes this step, on 15 sites a nm². It assumes a free way to where the path begins, which may be a ready hole in the layer, so the real chance may be orders of magnitude lower.", "collisions_per_site_and_s_at_10_Pa": [5700.0, 5200.0, 4800.0], "log10_chance_per_collision_if_the_way_in_is_free": {"rev-vdW-DF2": [0.0, 0.0, 0.0], "r²SCAN+rVV10": [0.0, 0.0, 0.0], "optB88-vdW": [0.0, 0.0, 0.0], "RPBE": [-18.4, -16.1, -14.5], "range": [18.4, 16.1, 14.5], "range_without_RPBE": [0.0, 0.0, 0.0]}}}, "in_rev-vdW-DF2": {"apart": {"MoO2Cl2*": "Mo to 3 Mo and 3 Si; O to 1 Mo and 1 Si (×2)", "Cl*": "Cl to 1 Mo"}, "along_the_path": {"before": {"eV_against_the_top_on_the_structures_mesh": -0.63, "parting_Mo1–Cl3_Å": 2.41, "bonded": "Mo to 3 Mo and 3 Si; O to 1 Mo and 1 Si (×2)"}, "top": {"eV_against_the_top_on_the_structures_mesh": 0.0, "parting_Mo1–Cl3_Å": 3.46, "bonded": "Mo to 3 Mo and 3 Si; Cl to 1 Mo and 1 Si; O to 1 Mo and 1 Si (×2)"}, "after": {"eV_against_the_top_on_the_structures_mesh": -0.12, "parting_Mo1–Cl3_Å": 4.23, "bonded": "Mo to 3 Mo and 3 Si; Cl to 1 Mo and 1 Si; O to 1 Mo and 1 Si (×2)"}}, "at_the_top": {"bonds_to_the_slab_Å": {"Mo1–Si(s)": [2.42, 3.09, 3.1], "Mo1–Mo(s)": [2.65, 2.82, 2.86], "Cl3–Si(s)": [2.69], "Cl3–Mo(s)": [2.78], "O4–Si(s)": [1.7], "O4–Mo(s)": [2.29], "O5–Si(s)": [1.7], "O5–Mo(s)": [2.16]}, "own_bonds_Å": {"Mo1–Cl2": 2.37, "Mo1–O4": 2.02, "Mo1–O5": 2.06}, "bader_charge_e": -2.82, "bader_charges_e": {"Mo1": 1.09, "Cl2": -0.59, "Cl3": -0.63, "O4": -1.34, "O5": -1.34}, "work_function_eV": {"the_layer_alone": 3.42, "with_it": 3.98}, "wavenumbers_cm-1": "98i 58 86 124 140 149 157 205 244 311 342 472 496 582 628", "to_the_nearest_spectators_Å": ["O4–H(l) 2.16", "Cl3–H(l) 2.22", "O4–H(l) 2.49"], "structure_Å": "Mo1 0.00 0.00 0.79; Cl2 1.30 0.15 2.77; Cl3 -1.66 2.92 1.63; O4 -1.96 -0.44 0.97; O5 0.09 -2.05 0.90; Mo(s) -0.80 0.95 -1.78; Mo(s) 1.24 -0.48 -1.70; Mo(s) -1.25 -1.75 -0.77; Si(s) 1.33 1.76 -0.21; Si(s) -2.90 0.33 -0.22; Si(s) 1.38 -2.66 -0.01; Mo(s) -0.47 3.56 -0.80; Si(s) -2.76 4.54 -0.22; H(l) -2.00 -2.34 2.00; H(l) 0.46 3.55 1.81; H(l) -3.83 -1.11 2.47"}}, "notes": ["In RPBE the reactant lies above the free molecule at this structure, so barriers and rates from that state mean little there."], "doubts": ["Some of these results are doubtful; see the notes after them."], "notes_on_the_results": {"doubts": ["On PET-MAD 12 of 112 starts of MoO2Cl2* on the clean face broke up, so it may split as it lands. Its state is only the lowest that stayed whole."]}, "run_times": ["a search for a fragment's layers with the learned potential PET-MAD (162 atoms): 3,865 s on 16 vCPUs (AMD EPYC).", "anneals by molecular dynamics, and relaxations with a learned potential, and not DFT (117 atoms): 123 s on one shared H100.", "relaxations with a learned potential, and not DFT (117 atoms): 2 s on one shared H100.", "rev-vdW-DF2 relaxation of a slab in our DFT code, 5 runs (117 atoms): 153 to 322 s each on 16 vCPUs (AMD EPYC, Intel Xeon).", "rev-vdW-DF2 single point on a slab in our DFT code, with a search for lower electronic states, 3 runs (117 to 122 atoms): 30 to 554 s each on 16 vCPUs (AMD EPYC, Intel Xeon).", "a search for a fragment's poses with the learned potential PET-MAD (77 atoms): 791 s on 16 vCPUs (AMD EPYC).", "a search for a step's saddles with the learned potential PET-MAD, 2 runs (77 to 122 atoms): 456 to 2,097 s each on 16 vCPUs (AMD EPYC).", "a search for a fragment's poses among spectators with the learned potential PET-MAD (122 atoms): 1,596 s on 16 vCPUs (Intel Xeon).", "rev-vdW-DF2 search for a saddle and its ends in our DFT code, with the learned potential PET-MAD choosing the steps (122 atoms): 449 s on 16 vCPUs (AMD EPYC).", "r²SCAN+rVV10 single point on a slab in our DFT code, with a search for lower electronic states, 2 runs (117 to 122 atoms): 160 to 337 s each on 16 vCPUs (AMD EPYC, Intel Xeon).", "optB88-vdW single point on a slab in our DFT code, with a search for lower electronic states, 2 runs (117 to 122 atoms): 63 to 75 s each on 16 vCPUs (AMD EPYC).", "RPBE single point on a slab in our DFT code, with a search for lower electronic states, 2 runs (117 to 122 atoms): 63 to 69 s each on 16 vCPUs (AMD EPYC, Intel Xeon).", "rev-vdW-DF2 force constants of an adsorbate by finite differences in our DFT code (122 atoms): 906 s on 16 vCPUs (AMD EPYC)."]}